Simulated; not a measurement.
{"what": "The passage of one Nb atom through graphene with a four-atom hole (one C and its three neighbours).", "series": ["Metals through graphene with a four-atom hole (one C and its three neighbours) (the metal changes)", "Nb through openings in graphene (the opening changes)"], "method": "Plane-wave PAW DFT in our DFT code, with a smooth cutoff about 390 eV, Gaussian smearing of 0.05 eV, a dipole correction and a search for lower electronic states at each minimum and top. Structures, and every value that names no other method, are from r²SCAN+rVV10 on a shifted 2×2 k-mesh, at its own lattice constant. The values of HSE06+rVV10, rev-vdW-DF2, RPBE are single points at those structures, and not their own minima or saddles. HSE06's rVV10 has our DFT code's own fitted damping. RPBE has no dispersion. Each value under energies includes the change that r²SCAN+rVV10 gave on a shifted 4×4 k-mesh. The periodic cell is neutral, with one guest, and the sheet free-standing, with no substrate, metal film or field. Energies are static, with no zero-point or thermal terms, and with collinear spin and no spin–orbit coupling.", "search": "The learned potential PET-MAD-S 1.6 proposed the structures: it dropped the atom on up to ten spots of each face (or of one, where they're alike) and put it at 16 random places in the sheet, all within 3.0 Å of the defect's middle. The minima and tops given here were then relaxed in r²SCAN+rVV10, with every atom free and the cell fixed, the tops by a climbing elastic band. The atom was also dropped into the widest channel in r²SCAN+rVV10 itself. The path is the lowest over all those hops, which may be joined through copies by symmetry. Hops that looked far lower than the highest weren't climbed. No path was tried on which the atom stays behind in place of one of the sheet's, so a lower route may exist.", "lab_check": "The barriers are unchecked, as we found no measured one for a metal's passage through a known opening. Against related measurements, mostly on supported sheets or bulk crystals, r²SCAN+rVV10 missed two of our marks. Taking a top under the free atom's energy plus 0.3 eV as passable, it gave 4 of 5 reported outcomes (3 of them inferred with DFT's help), but not the only one that was blocked, Au at bilayer silica. For K on graphene it gave a binding 46% (0.46 eV) stronger, and a height just over 7% lower, than those on graphite, against marks of 25% and 7%. It met our marks on 6 bond lengths in graphene's holes (1.2% off on average; 4 are EXAFS fits of N-doped carbon powders) and on adatoms' sites and magnetism (5 of 6 right, but not Co's site).", "known_errors": "The search can miss a lower path or minimum. A second one, with other random starts and twice the effort, moved 5 of 58 random cases' barriers by over 0.1 eV: one down by 0.4 eV (53%), and four up by 8 to 14%. Another learned potential led DFT to a barrier over 0.1 eV lower in 2 of 27 (by 4 to 5%), and to such a deeper minimum in 1 of 28 (by 7% of its binding). Cells about twice as large moved 10 barriers by 0.05 eV on average (1.5% of their mean, but 45% of the smallest), and their binding energies by up to 7%, though the cases that depend most on the k-mesh weren't among them. In 4 cases VASP, on the same structures, differed by up to 0.02 eV in the barrier (at most 8%) and up to 0.13 eV in the binding energy (29% of that one).", "definitions": "A minimum counts if the guest has pulled none of the sheet's atoms from its place and lies within 3.8 Å of the defect's axis, or else only where no other was found. A landing is the lowest such one that an atom dropped from that side relaxed into, which can lie within the sheet, or at which the proposed paths stopped at over 0.5 Å from the middle on that side, if the way from there has the same top. A barrier is the path's top over that landing, so it leaves out the energy to get away again afterwards. The binding energy is the free atom's and the empty sheet's, less that of the deepest minimum that counts, which needn't lie on the path. A height is over the sheet's middle plane, as that lies about the atom. The solid metal is bcc Nb.", "empty_sheet": {"cell": "C68", "unstrained_lattice_constant_A": 2.455, "faces_are_alike": true, "widest_straight_channel_radius_to_the_nuclei_A": 2.25, "buckling_A": 0.0, "cell_moment_muB": {"r²SCAN+rVV10": 1.0, "HSE06+rVV10": 1.0, "rev-vdW-DF2": 0.0, "RPBE": 0.0}, "about_the_moments": "On the finer k-mesh r²SCAN+rVV10 gives the cell 1.23 μB, so these moments, and the splitting of any levels, come partly from the coarser one.", "work_function_of_the_upper_face_eV": 4.83, "about": "This is the lowest form that was found from starts near the plain cut. One whose atoms have hopped to other sites could be lower.", "largest_move_as_the_opening_relaxed_A": 0.43}, "free_atom_moment_muB": {"r²SCAN+rVV10": 5.0, "HSE06+rVV10": 5.0, "rev-vdW-DF2": 5.0, "RPBE": 5.0}, "outcome": "From above the atom relaxes as far as it does from below, so no barrier was found on the way in. What holds it back is the depth of its minimum. Another drop stopped further out, at a height of 1.9 Å and 3.1 eV higher in r²SCAN+rVV10, and the hop in from there wasn't climbed. In r²SCAN+rVV10 the opening holds the atom 5.1 eV more tightly than the perfect sheet does, so getting away costs more than passing.", "energies": {"barrier_from_above_eV": {"r²SCAN+rVV10": 0.0}, "binding_energy_eV": {"r²SCAN+rVV10": 6.37, "HSE06+rVV10": 6.44, "rev-vdW-DF2": 6.23, "RPBE": 4.93}, "deepest_minimum_over_the_solid_metal_eV": {"r²SCAN+rVV10": 0.39}, "deepest_minimum_over_an_adatom_on_the_perfect_sheet_eV": {"r²SCAN+rVV10": -5.13, "HSE06+rVV10": -5.24, "rev-vdW-DF2": -4.76, "RPBE": -4.2}}, "agreement": {"binding_energy": "The 4 functionals span 1.51 eV (24% of r²SCAN+rVV10's value), and agree on the sign."}, "landing_from_above": {"height_A": -0.19, "nearest_neighbours_A": {"C": [2.12, 2.12, 2.33, 2.33, 2.52]}, "guest_hirshfeld_moment_muB": 1.28, "guest_bader_charge_e": 1.67, "sheet_bonds_opened": ["C–C from 1.74 to 2.54 Å", "C–C from 1.74 to 2.54 Å"], "largest_move_of_a_sheet_atom_A": 0.67, "cell_moment_muB": {"r²SCAN+rVV10": 0.0, "HSE06+rVV10": 0.0, "rev-vdW-DF2": 1.97, "RPBE": 2.0}, "about_the_moments": "On the finer k-mesh r²SCAN+rVV10 gives the cell 0.47 μB, so these moments, and the splitting of any levels, come partly from the coarser one.", "work_function_of_the_upper_face_eV": 4.79}, "structures": {"about": "Cartesian positions in Å, from r²SCAN+rVV10, of the guest and of 24 of the sheet's atoms about its way.", "cell": [[14.728, 0.0, 0.0], [-7.364, 12.755, 0.0], [0.0, 0.0, 14.0]], "empty": ["C -0.87 2.08 0.00", "C -2.41 4.20 0.00", "C -1.16 3.49 0.00", "C 1.37 -1.79 0.00", "C 2.44 -2.75 0.00", "C 2.23 -0.29 0.00", "C 3.61 -0.74 0.00", "C 0.87 2.08 0.00", "C 2.08 1.20 0.00", "C 0.00 4.28 0.00", "C 1.16 3.49 0.00", "C 3.71 -2.14 0.00", "C 3.50 2.02 0.00", "C -4.84 -0.02 0.00", "C -3.61 -0.74 0.00", "C -3.71 -2.14 0.00", "C -2.44 -2.76 0.00", "C -2.24 -0.28 0.00", "C -3.50 2.02 0.00", "C -2.09 1.21 0.00", "C -3.61 3.47 0.00", "C 0.00 -4.04 0.00", "C -1.37 -1.79 0.00", "C 0.00 -2.41 0.00"], "landing_from_above": ["Nb -0.46 0.26 -0.11", "C -1.36 2.12 0.40", "C -2.48 4.25 0.11", "C -1.27 3.51 0.23", "C 1.41 -1.98 -0.10", "C 2.52 -2.81 -0.08", "C 2.42 -0.23 -0.10", "C 3.69 -0.78 -0.08", "C 1.14 1.96 -0.08", "C 2.35 1.25 -0.10", "C -0.01 4.19 0.11", "C 1.19 3.41 0.00", "C 3.78 -2.18 -0.06", "C 3.62 2.02 -0.10", "C -4.92 0.03 0.11", "C -3.67 -0.66 0.23", "C -3.63 -2.08 0.11", "C -2.36 -2.74 0.00", "C -2.51 0.12 0.40", "C -3.80 2.19 0.06", "C -2.60 1.50 0.30", "C -3.74 3.59 0.04", "C 0.06 -4.15 -0.10", "C -1.13 -1.97 -0.08", "C 0.09 -2.66 -0.10"]}, "run_times": ["relaxation with r²SCAN+rVV10 in our DFT code (2 atoms): 4 s on 8 vCPUs (AMD EPYC).", "starting structures, relaxed by the learned potential PET-MAD-S 1.6 (68 atoms): 57 s on 4 vCPUs (AMD EPYC).", "r²SCAN+rVV10 relaxations in our DFT code, with searches for lower electronic states, 24 runs (68 to 69 atoms): 73 to 641 s each on 16 vCPUs (AMD EPYC).", "a search for resting places and paths, by the learned potential PET-MAD-S 1.6 (69 atoms): 275 s on 8 vCPUs (AMD EPYC).", "single points in our DFT code, with searches for lower electronic states, by r²SCAN+rVV10, rev-vdW-DF2, RPBE, 3 runs (1 to 69 atoms): 84 to 236 s each on 16 vCPUs (AMD EPYC).", "HSE06+rVV10 single point in our DFT code, started from r²SCAN+rVV10's, with searches for lower electronic states, 3 runs (1 to 69 atoms): 17 to 44 s each on one H200.", "r²SCAN+rVV10 relaxation of the solid metal in our DFT code (1 atoms): 16 s on 8 vCPUs (AMD EPYC)."]}